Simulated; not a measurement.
{"formula": "C18H36La2O18S6", "space_group": "P-1", "property": "Bader charges", "method": {"name": "r²SCAN+rVV10, with Bader's analysis of the density", "program": "our DFT code", "known_error": "In our tests on over 100 crystals, our DFT code's and VASP's mean charges of an element differed by 0.01 e in the median, and by about 0.3 e at most, in perchlorates, where our DFT code's match a calculation with all the electrons."}, "notes": ["Sites are numbered by element in the order of the structure's list, and are given only where an element's atoms differ by 0.05 e or more.", "A Bader charge is not an oxidation state: in a salt it's usually smaller, and in an alloy it also counts how the atoms share the space.", "Our own script averages the atoms' charges, and gives any maximum of the density on a bond between two like atoms of a non-metal or metalloid to those atoms.", "The remaining notes are on the crystal's structure and ground state.", "The gap in r²SCAN+rVV10 is typically 20 to 30% too narrow, by our tests."], "caution": "The crystal's structure or ground state is in some doubt; see the notes after the results.", "values": {"mean_charges_e": {"La": 2.34, "H": 0.26, "C": 0.51, "O": -1.28, "S": -0.02}, "charges_of_unlike_sites_e": {"H1": 0.04, "H2": 0.09, "H3": 0.05, "H4": 0.06, "H5": 0.1, "H6": 0.09, "H7": 0.05, "H8": 0.1, "H9": 0.05, "H10": 0.64, "H11": 0.63, "H12": 0.65, "H13": 0.6, "H14": 0.06, "H15": 0.64, "H16": 0.11, "H17": 0.63, "H18": 0.07, "C1": 1.73, "C2": -0.13, "C3": -0.09, "C4": 1.74, "C5": 1.73, "C6": -0.08, "C7": -0.14, "C8": -0.12, "C9": -0.09, "O1": -1.27, "O2": -1.3, "O3": -1.3, "O4": -1.29, "O5": -1.29, "O6": -1.27, "O7": -1.28, "O8": -1.27, "O9": -1.25}, "mean_basin_volumes_Å3": {"La": 17.2, "H": 4.8, "C": 7.6, "O": 15.7, "S": 26.1}}, "structure": {"cell": {"a": 8.07, "b": 8.529, "c": 13.413, "alpha": 103.35, "beta": 94.94, "gamma": 116.42}, "sites": [["La", "2i", 0.0405, 0.2734, 0.4967], ["H", "2i", -0.013, 0.3323, 0.9765], ["H", "2i", 0.0157, 0.265, 0.7941], ["H", "2i", 0.0521, 0.2427, 0.0707], ["H", "2i", 0.1793, 0.7022, 0.8287], ["H", "2i", 0.2055, 0.3735, 0.2278], ["H", "2i", 0.2439, 0.2894, 0.7928], ["H", "2i", 0.3217, 0.5468, 0.9878], ["H", "2i", 0.286, 0.8815, 0.7722], ["H", "2i", 0.2897, 0.9092, 0.0049], ["H", "2i", 0.2894, 0.902, 0.3334], ["H", "2i", 0.3385, 0.0908, 0.5654], ["H", "2i", 0.3565, 0.1783, 0.4342], ["H", "2i", 0.3709, 0.045, 0.2686], ["H", "2i", 0.3987, 0.4408, 0.0662], ["H", "2i", 0.4123, 0.9686, 0.6086], ["H", "2i", 0.4438, 0.5396, 0.2777], ["H", "2i", 0.4779, 0.3608, 0.5259], ["H", "2i", 0.469, 0.8865, 0.0771], ["C", "2i", 0.0229, 0.0335, 0.6946], ["C", "2i", 0.099, 0.1929, 0.7942], ["C", "2i", 0.0951, 0.3009, 0.0069], ["C", "2i", 0.2447, 0.5859, 0.3583], ["C", "2i", 0.2345, 0.6154, 0.6812], ["C", "2i", 0.2862, 0.4735, 0.0464], ["C", "2i", 0.3008, 0.5219, 0.2583], ["C", "2i", 0.2886, 0.7608, 0.785], ["C", "2i", 0.4406, 0.9763, 0.0404], ["O", "2i", 0.0211, 0.1248, 0.3016], ["O", "2i", 0.0086, 0.067, 0.6073], ["O", "2i", 0.1236, 0.612, 0.6066], ["O", "2i", 0.1742, 0.6923, 0.3656], ["O", "2i", 0.2729, 0.5219, 0.4303], ["O", "2i", 0.2898, 0.498, 0.6714], ["O", "2i", 0.2995, 0.9766, 0.5837], ["O", "2i", 0.351, 0.254, 0.5008], ["O", "2i", 0.3797, 0.0293, 0.3386], ["S", "2i", 0.0893, 0.112, 0.9083], ["S", "2i", 0.2847, 0.6342, 0.1617], ["S", "2i", 0.4793, 0.1777, 0.143]], "relaxed_in": "r²SCAN+rVV10", "starting_structure": "a measured one from the Crystallography Open Database"}, "ground_state": {"method": "r²SCAN+rVV10", "program": "our DFT code", "energy_above_hull_meV_per_atom": 95, "magnetic_order": "none"}, "notes_on_the_results": {"notes": ["The remaining notes are on the crystal's structure and ground state.", "The crystal's relaxation moved far from the starting structure."]}, "run_times": {"this_property": ["Our DFT code, r²SCAN+rVV10 single point with Bader charges (80 atoms, 75 k-points): 55 s on 16 vCPUs (AMD EPYC)."]}}